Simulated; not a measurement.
{"formula": "SiAs2", "space_group": "Pa-3", "property": "relaxed structure and ground state", "method": {"name": "AM05", "program": "VASP 6.6.1", "in_general": "The crystal is relaxed with density functional theory in VASP, a plane-wave PAW code, using AM05, a GGA functional, with spin. DFT starts from a learned potential's guess (PET-MAD or PET-OMat) where that lies near the starting structure, and from the starting structure too where the guess goes far. A few collinear magnetic orders are tried wherever a moment survives, and the relaxation keeps the starting symmetry unless such an order lowers it. All this is at 0 K, for perfectly ordered crystals, without zero-point energy, spin–orbit coupling, a Hubbard U or long-range dispersion forces. VASP gives the energies, forces and stresses, and our own optimiser moves the atoms and the cell, with the stress corrected for the finite cutoff."}, "structure": {"cell": {"a": 6.01}, "sites": [["Si", "4a", 0, 0, 0], ["As", "8c", 0.3841, 0.3841, 0.3841]], "relaxed_in": "AM05", "starting_structure": "a calculated one from the Materials Project", "before_relaxation": {"space_group": "Pa-3", "cell": {"a": 6.104}, "sites": [["Si", "4a", 0, 0, 0], ["As", "8c", 0.3843, 0.3843, 0.3843]]}}, "values": {"volume_Å3_per_atom": 18.09, "density_g_per_cm3": 5.44, "formation_energy_eV_per_atom": -0.025, "band_gap_eV": 0.0, "magnetic_order": "none"}, "notes_on_the_results": {"notes": ["Relaxed SiAs₂: space group Pa-3, 12 atoms in the primitive cell, 18.09 Å³ per atom, 5.44 g/cm³", "Neighbours: Si has 6 As at 2.51 Å [SiAs₆ octahedron, angles 86 to 94°]. As has 1 As at 2.41 Å and 3 Si at 2.51 Å.", "Formation energy: −0.025 eV per atom, from Si (space group Fd-3m) and grey As (space group R-3m).", "Magnetism: no moments survive from a start with parallel spins.", "Band gap (AM05): none, so it is a metal. Its electrons could fill whole bands, but these overlap the next by at least 0.99 eV. The density of states at the Fermi level, averaged over about 0.1 eV, is 0.18 per eV per atom."]}, "run_times": {"this_calculation": ["VASP, AM05 single point, 2 runs (12 atoms): 22 s (3×3×3 k-mesh, spin-polarised, light settings) and 47 s (250 k-points) on 16 vCPUs.", "The learned potential PET-OMat, finite-difference Hessian to precondition DFT's relaxation (12 atoms): 11 s on 4 vCPUs (Intel Xeon).", "VASP, AM05 relaxation (12 atoms, 5×5×5 k-mesh, 4 steps): 69 s on 16 vCPUs (Intel Xeon).", "VASP, AM05 single point with band energies (12 atoms, 250 k-points, bands at 48 k-points): 66 s on 16 vCPUs (Intel Xeon).", "Together these used 55 vCPU-minutes."]}}